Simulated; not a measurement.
{"formula": "Mg3Cd", "space_group": "P6_3/mmc", "property": "the elastic constants, and the bulk, shear and Young's moduli, in a hybrid", "method": {"name": "small strains in a hybrid, starting from the crystal as relaxed in B3LYP", "program": "dft", "run_in": "B3LYP", "as_run": ["The DFT code strained the relaxed crystal in B3LYP. Its stresses are corrected for a coarse k-mesh by runs of r²SCAN. r²SCAN has next to no gap there, so that correction is rough. With unscreened exchange a metal's shear constants may be further off."], "in_general": "The crystal is strained slightly along each independent direction, in the hybrid that relaxed it and its own magnetic order. Each cell's atoms are relaxed on a coarse k-mesh, and r²SCAN's change of stress on a fine one corrects for that, except in a magnetic or correlated insulator, or where a strain nearly closes r²SCAN's gap. The moduli are Hill's means at 0 K. The DFT code relaxes the crystal and each strained cell's atoms, and gives the stresses. Our own scripts combine them and fit the constants.", "caveats": ["Those differ slightly, which adds to the error of any difference between the runs, and can by itself fail a check."]}, "caution": "Some of these results are doubtful; see the notes after them.", "structure": {"cell": {"a": 6.345, "c": 5.094}, "sites": [["Mg", "6h", 0.8326, 0.6652, 0.25], ["Cd", "2c", "1/3", "2/3", 0.25]], "relaxed_in": "B3LYP", "starting_structure": "a calculated one from the Materials Project"}, "values": {"bulk_modulus_in_GPa": 38, "shear_modulus_in_GPa": 20, "Young's_modulus_in_GPa": 50}, "notes_on_the_results": {"notes": ["The DFT code strained the relaxed crystal in B3LYP. Its stresses are corrected for a coarse k-mesh by runs of r²SCAN. r²SCAN has next to no gap there, so that correction is rough. With unscreened exchange a metal's shear constants may be further off.", "Elastic constants in GPa (atoms relaxed under strains of about 2%, x along a and y in the plane of a and b): C₁₁ = 63.2, C₁₂ = 26.6, C₁₃ = 25.6, C₃₃ = 62.5, C₄₄ = 21.6.", "A polycrystal, by Hill's mean: bulk modulus 38.3 GPa, shear modulus 19.6 GPa, Young's modulus 50.3 GPa, Poisson's ratio 0.28.", "With 150 k-points on the coarse mesh in place of 80, the bulk and shear moduli are 37.5 and 13.1 GPa, and single strains' stiffnesses move by up to 36%.", "Held at the hybrid's lattice and not its own, and with its atoms relaxed, r²SCAN gives a bulk modulus of 38.7 GPa and a shear modulus of 22.1 GPa."], "on_the_method": {"caveats": ["With 150 k-points on the coarse mesh in place of 80, the bulk and shear moduli are 37.5 and 13.1 GPa, and single strains' stiffnesses move by up to 36%."]}}, "run_times": {"this_calculation": ["r²SCAN relaxation in a fixed cell for the elastic constants, 5 runs (8 atoms, 1,573 k-points): from 20 s (3 steps) to 76 s (4 steps) on 16 vCPUs, summing to 3.2 min.", "B3LYP relaxation in a fixed cell for the elastic constants, 4 runs (8 atoms, 80 k-points): from 31 s (3 steps) to 4.7 min (4 steps) on 16 vCPUs, summing to 9.2 min.", "r²SCAN single point for the elastic constants, 8 runs (8 atoms): from 4 s (80 k-points) to 7 s (150 k-points) on 4 vCPUs (AMD EPYC), summing to 43 s.", "r²SCAN single point for the elastic constants, 2 runs (8 atoms, 1,573 k-points): 12 to 13 s each on 4 vCPUs (AMD EPYC).", "r²SCAN single point for the elastic constants, 2 runs (8 atoms, 1,573 k-points): 11 to 13 s each on 16 vCPUs (AMD EPYC).", "B3LYP single point for the elastic constants, 4 runs (8 atoms, 150 k-points): 22 to 69 s each on 16 vCPUs (AMD EPYC), summing to 2.9 min.", "Together these used 4.3 vCPU-hours."]}}